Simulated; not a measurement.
{"formula": "RuSbS", "space_group": "P2_1/c", "property": "Seebeck coefficient against doping and temperature", "of": {"carriers": "holes"}, "method": {"name": "Boltzmann equation at a constant relaxation time, on HSE06's bands with spin–orbit coupling, as our own script fitted them to its levels and r²SCAN's", "program": "The DFT code and BoltzTraP2 26.3.1"}, "notes": ["BoltzTraP2 interpolated the bands from 345 k-points that symmetry leaves distinct, and misses further points near the edges by about 3 meV.", "Each mass is that of one parabolic band with as many holes and the same conductivity or Seebeck coefficient.", "The values without an axis are for grains of all orientations side by side. In so low a symmetry the axes are the conductivity's principal ones, which are found anew at each doping and temperature.", "While one sign of carrier conducts, the coefficient depends on how the relaxation time changes with energy, and not on its length. The second set of values has scattering in proportion to the density of states, which in doped crystals missed measurements by more, nearly always falling short, and sometimes had the wrong sign.", "Doping only moves the Fermi level in the static crystal's bands, which is crude at 10²¹ per cm³. Phonon drag and polarons are left out, and whether the crystal can be so doped or so heated isn't calculated."], "caution": "Some of these results are doubtful; see the notes after them.", "structure": {"cell": {"a": 6.221, "b": 6.158, "c": 6.232, "beta": 111.59}, "sites": [["Ru", "4e", 0.204, 0.0124, 0.1974], ["Sb", "4e", 0.3506, 0.6287, 0.1291], ["S", "4e", 0.1471, 0.1321, 0.8204]], "relaxed_in": "r²SCAN", "starting_structure": "a calculated one from the Materials Project"}, "values": {"net_doping_per_cm3": [1e+18, 1e+19, 1e+20, 1e+21], "seebeck_coefficient_microvolt_per_K": {"300 K": [502, 309, 156, 72], "600 K": [651, 454, 270, 125], "900 K": [729, 532, 338, 165]}, "seebeck_coefficient_with_scattering_by_density_of_states_microvolt_per_K": {"300 K": [427, 233, 72, -5], "600 K": [535, 338, 154, 23], "900 K": [613, 416, 223, 61]}, "seebeck_coefficient_by_axis_microvolt_per_K": {"best conducting": {"300 K": [499, 306, 152, 57], "600 K": [635, 438, 252, 104], "900 K": [708, 511, 317, 144]}, "second": {"300 K": [491, 298, 149, 84], "600 K": [655, 459, 278, 142], "900 K": [742, 545, 352, 180]}, "third": {"300 K": [548, 352, 184, 81], "600 K": [687, 490, 299, 138], "900 K": [752, 556, 360, 177]}}, "conductivity_over_relaxation_time_1e18_per_ohm_m_s": {"300 K": [0.041, 0.41, 3.9, 32], "600 K": [0.035, 0.34, 3.3, 26], "900 K": [0.026, 0.26, 2.5, 21]}, "conductivity_over_relaxation_time_by_axis_1e18_per_ohm_m_s": {"best conducting": {"300 K": [0.064, 0.63, 5.9, 42], "600 K": [0.05, 0.5, 4.7, 33], "900 K": [0.034, 0.34, 3.3, 25]}, "second": {"300 K": [0.044, 0.43, 3.8, 33], "600 K": [0.035, 0.35, 3.4, 28], "900 K": [0.028, 0.28, 2.7, 23]}, "third": {"300 K": [0.016, 0.16, 1.9, 21], "600 K": [0.019, 0.19, 1.9, 18], "900 K": [0.016, 0.16, 1.6, 14]}}, "undoped_seebeck_coefficient_microvolt_per_K": {"900 K": 411}, "undoped_seebeck_coefficient_with_scattering_by_density_of_states_microvolt_per_K": {"900 K": 685}, "undoped_seebeck_coefficient_by_axis_microvolt_per_K": {"best conducting": {"900 K": 443}, "second": {"900 K": 548}, "third": {"900 K": 177}}, "undoped_conductivity_over_relaxation_time_1e18_per_ohm_m_s": {"900 K": 0.0012}, "undoped_conductivity_over_relaxation_time_by_axis_1e18_per_ohm_m_s": {"best conducting": {"900 K": 0.0015}, "second": {"900 K": 0.0012}, "third": {"900 K": 0.00091}}, "undoped_carriers_of_each_sign_per_cm3": {"900 K": 3.3e+16}, "fermi_level_below_the_valence_band_top_eV": {"300 K": [-0.08, -0.02, 0.06, 0.21], "600 K": [-0.24, -0.12, 0.01, 0.17], "900 K": [-0.44, -0.26, -0.08, 0.13]}, "conductivity_mass_in_electron_masses": {"300 K": [0.68, 0.69, 0.73, 0.88], "600 K": [0.81, 0.82, 0.85, 1.1], "900 K": [1.1, 1.1, 1.1, 1.3]}, "seebeck_mass_in_electron_masses": {"300 K": [1.1, 1.1, 1.4, 2.5], "600 K": [1.7, 1.7, 1.9, 2.4], "900 K": [2.1, 2.1, 2.1, 2.3]}, "highest_power_factor_over_relaxation_time_1e10_W_per_m_K2_s": {"300 K": 17, "600 K": 42, "900 K": 57}, "doping_at_that_power_factor_per_cm3": {"300 K": 8e+20, "600 K": 8e+20, "900 K": 1e+21}, "seebeck_coefficient_at_that_power_factor_microvolt_per_K": {"300 K": 79, "600 K": 136, "900 K": 167}, "with_a_coefficient_of_at_least_100_microvolt_per_K": {"highest_power_factor_over_relaxation_time_1e10_W_per_m_K2_s": {"300 K": 15}, "doping_at_that_power_factor_per_cm3": {"300 K": 4e+20}, "seebeck_coefficient_at_that_power_factor_microvolt_per_K": {"300 K": 101}}, "gap_of_these_bands_eV": 1.49}, "ground_state": {"method": "r²SCAN", "program": "dft", "energy_above_hull_meV_per_atom": 0, "magnetic_order": "none"}, "notes_on_the_results": {"notes": ["The bands are r²SCAN's, corrected by a fit to HSE06's own levels at 51 k-points. Near the edges the fit misses a point that is left out of it by about 12 meV, on average.", "The bands have a gap of 1.49 eV, against a gap of 1.05 eV in r²SCAN with spin–orbit coupling.", "Within 0.3 eV of their top, the valence bands have maxima at the zone-boundary point k = (0.5, 0.5, −0.5) (one valley), at the zone-boundary point k = (0.5, 0.5, −0.5) (one valley, 0.07 eV lower), at a point near k = (0.53, 0, −0.29) (2 valleys, 0.12 eV lower), at the zone-boundary point k = (0.5, 0, 0) (one valley, 0.14 eV lower) and further off at other points. Here k is in the reciprocal axes of the conventional cell. Valleys with a barrier of under 15 meV between them count as one.", "The undoped values hang on the gap, and the coefficient above all on the assumption that electrons and holes have the same relaxation time. At 900 K they hold only for a perfect crystal, since a real one's defects can outnumber so few carriers. At 300 and 600 K the gap is too wide for the sums to give them.", "The highest power factor is sought among the dopings of 10¹⁷ to 10²¹ per cm³ that give the coefficient the carriers' own sign, and leave the Fermi level within 0.5 eV of the gap. At 300 K its coefficient is under 100 μV/K in size, so the carriers' own conduction of heat would leave a poor thermoelectric.", "The remaining notes are on the crystal's structure and ground state.", "Without spin–orbit coupling, a narrow gap in r²SCAN of a compound of Sb, Te, Hg or Tl can be too wide as well as too narrow."], "on_the_method": {"known_error": "In our only tests with gaps over 1 eV in r²SCAN, on three oxides and TiCoSb, whose gaps reach 2.2 eV, it fell short of all 14 measured coefficients, typically by a third."}}, "run_times": {"this_property": ["r²SCAN+SOC single point with band energies, 8 runs (12 atoms, 40 k-points): from 13 s (bands at 14 k-points) to 36 s (bands at 93 k-points) on 16 vCPUs (AMD EPYC), summing to 3.1 min.", "Gaussian-process model of a hybrid's correction to the bands, 4 runs: 2 to 3 s each on 4 vCPUs (AMD EPYC), summing to 10 s.", "HSE06+SOC single point with band energies, 3 runs (12 atoms, 20 k-points, light settings): from 2.3 min (bands at 12 k-points) to 3.5 min (bands at 18 k-points) on 16 vCPUs (AMD EPYC), summing to 8.4 min.", "BoltzTraP2, band interpolation and Boltzmann transport (12 atoms, 12 bands, 345 irreducible k-points): 7 s on 4 vCPUs (AMD EPYC).", "BoltzTraP2, band interpolation and search for valleys (12 atoms, 12 bands, 345 irreducible k-points): 5 s on 4 vCPUs (AMD EPYC).", "Together these used 3.1 vCPU-hours."]}}